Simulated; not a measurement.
{"formula": "Ba4Pd3O9", "space_group": "P1", "property": "band gap", "method": {"name": "HSE06, without phonons or spin–orbit coupling, but for the values that name the coupling", "program": "dft", "known_error": "We have no test on such crystals, and in our tests on nine compounds of Pd, Pt or Ir without moments, none an oxide, fluoride or chloride, HSE06 missed the measured gap by 0.3 eV on average, either way."}, "notes": ["If this gap lies between the filled and the empty d levels of Pd, excitations within that shell can absorb light far below it.", "Coordinates of k are in the reciprocal axes of the conventional cell."], "structure": {"cell": {"a": 8.42, "b": 10.1, "c": 10.129, "alpha": 60.42, "beta": 89.91, "gamma": 90.02}, "sites": [["Ba", "1a", 0, 0, 0], ["Ba", "1a", 0.0024, 0.7085, 0.656], ["Ba", "1a", 0.0033, 0.3719, 0.352], ["Ba", "1a", 0.2506, 0.0367, 0.3351], ["Ba", "1a", 0.2516, 0.3686, 0.6623], ["Ba", "1a", 0.2522, 0.6948, 0.9997], ["Ba", "1a", 0.4971, 0.6736, 0.6674], ["Ba", "1a", 0.5036, 0.3839, 0.3174], ["Ba", "1a", 0.5032, 0.0257, 0.0258], ["Ba", "1a", 0.748, 0.0599, 0.3373], ["Ba", "1a", 0.7516, 0.3417, 0.6885], ["Ba", "1a", 0.7533, 0.6931, 0.9837], ["Pd", "1a", 0.091, 0.7015, 0.3257], ["Pd", "1a", 0.1709, 0.0427, 0.6572], ["Pd", "1a", 0.3326, 0.3664, 0.9917], ["Pd", "1a", 0.4129, 0.7027, 0.324], ["Pd", "1a", 0.5092, 0.9672, 0.7298], ["Pd", "1a", 0.6557, 0.3653, 0.9929], ["Pd", "1a", 0.7521, 0.7002, 0.4004], ["Pd", "1a", 0.8478, 0.04, 0.6605], ["Pd", "1a", 0.9942, 0.2952, 0.0667], ["O", "1a", 0.0078, 0.0437, 0.5076], ["O", "1a", 0.0092, 0.1821, 0.6785], ["O", "1a", 0.009, 0.8758, 0.8095], ["O", "1a", 0.1797, 0.2105, 1.0009], ["O", "1a", 0.1796, 0.3751, 0.1363], ["O", "1a", 0.219, 0.53, 0.8197], ["O", "1a", 0.2505, 0.706, 0.4791], ["O", "1a", 0.251, 0.8534, 0.1803], ["O", "1a", 0.2534, 0.5523, 0.3305], ["O", "1a", 0.2846, 0.2159, 0.4933], ["O", "1a", 0.3221, 0.0345, 0.8126], ["O", "1a", 0.3254, 0.8999, 0.6461], ["O", "1a", 0.493, 0.2123, 0.1595], ["O", "1a", 0.4947, 0.3476, 0.8508], ["O", "1a", 0.4955, 0.5161, 0.9893], ["O", "1a", 0.5278, 0.7051, 0.151], ["O", "1a", 0.5637, 0.5482, 0.4767], ["O", "1a", 0.5664, 0.8508, 0.3324], ["O", "1a", 0.6947, 0.8928, 0.6525], ["O", "1a", 0.6983, 0.0236, 0.823], ["O", "1a", 0.7283, 0.2161, 0.4991], ["O", "1a", 0.7745, 0.5282, 0.8195], ["O", "1a", 0.8064, 0.2036, 0.0078], ["O", "1a", 0.8074, 0.3747, 0.1397], ["O", "1a", 0.9362, 0.8528, 0.3271], ["O", "1a", 0.9414, 0.5515, 0.4845], ["O", "1a", 0.9762, 0.6915, 0.1585]], "relaxed_in": "r²SCAN", "starting_structure": "a guess, made by putting other elements into another crystal's structure, and relaxing or resizing it with learned potentials"}, "values": {"band_gap_eV": 3.01, "gap_type": "indirect", "valence_top_at": "zone-boundary point k = (0.5, −0.5, 0)", "conduction_bottom_at": "Γ", "least_direct_gap_eV": 3.12, "least_direct_gap_at": "zone-boundary point k = (0.5, 0, 0.5)", "band_gap_with_spin_orbit_eV": 2.99}, "ground_state": {"method": "r²SCAN", "program": "dft", "energy_above_hull_meV_per_atom": 0, "band_gap_eV": 1.66, "magnetic_order": "none"}, "notes_on_the_results": {"notes": ["The gap with spin–orbit coupling is HSE06's, less the 0.02 eV that the coupling takes from the gap in r²SCAN on this structure."]}, "run_times": {"this_property": ["HSE06 single point with band energies (48 atoms, 12 k-points, bands at 5 k-points): 73 s on 32 vCPUs (AMD EPYC).", "r²SCAN+SOC single point with band energies (48 atoms, 18 k-points, with a search for the band edges over many further k-points): 8.2 min on 16 vCPUs (AMD EPYC).", "Together these used 2.8 vCPU-hours.", "Of these, the runs added for a study of the band edges with spin–orbit coupling (methods run: r²SCAN+SOC) used 2.2 vCPU-hours.", "A calculation may also rest on runs that weren't added for it."]}}